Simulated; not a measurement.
{"formula": "Cr2S2ICl", "space_group": "Pmm2", "property": "effective masses", "method": {"name": "r²SCAN+rVV10 without spin–orbit coupling or phonons, as the bare bands' conductivity masses, averaged over each edge's carriers at 300 K", "program": "The DFT code and BoltzTraP2 26.3.1", "known_error": "We have no test on magnets, whose masses depend strongly on the functional."}, "notes": ["The layers lie in the ab plane.", "A carrier's mass is the harmonic mean over directions.", "The distance to the next band is the least at one k-point, among the states within 0.1 eV of the edge.", "A density-of-states mass is that of one band with both spins which would hold as many carriers.", "Spin–orbit coupling on its heavy atoms can change the masses markedly.", "The moments are held in their order, which a real crystal may have lost at 300 K. Another order, even of nearly the same energy, can halve or double a heavy mass.", "Coordinates of k are in the reciprocal axes of the conventional cell.", "The remaining notes are on the crystal's structure and ground state.", "Without a U, the gap in r²SCAN+rVV10 of a compound with moments on an open d shell can be several times too narrow.", "With spin–orbit coupling a gap in r²SCAN+rVV10 is usually too narrow, so it needn't be nearer the real one than the gap without.", "r²SCAN+rVV10 can choose the wrong magnetic order, or give one to a crystal that really has none."], "caution": "Some of these results are doubtful; see the notes after them.", "values": {"electron_mass_mₑ": 0.65, "electron_masses_by_direction_mₑ": {"along b": 0.22, "along a": 15, "along c": 48}, "electron_mass_within_layers_mₑ": 0.44, "electron_density_of_states_mass_mₑ": 3.2, "effective_density_of_conduction_states_at_300_K_per_cm3": 1.4e+20, "conduction_bottom_at": "zone-boundary point k = (0.5, 0, 0)", "distance_to_the_next_conduction_band_of_its_spin_eV": 0.02, "distance_to_the_conduction_bottom_of_the_other_spin_eV": 1.04, "hole_mass_mₑ": 1.2, "hole_masses_by_direction_mₑ": {"along b": 0.7, "along a": 1.1, "along c": 5.1}, "hole_mass_within_layers_mₑ": 0.87, "hole_density_of_states_mass_mₑ": 1.7, "effective_density_of_valence_states_at_300_K_per_cm3": 5.3e+19, "valence_top_at": "zone-boundary point k = (0, 0, 0.5)", "distance_to_the_next_valence_band_of_its_spin_eV": 0.0, "distance_to_the_valence_top_of_the_other_spin_eV": 0.02}, "structure": {"cell": {"a": 3.562, "b": 4.737, "c": 8.099}, "sites": [["Cr", "1a", 0, 0, 0], ["Cr", "1d", 0.5, 0.5, 0.2487], ["S", "1b", 0, 0.5, 0.0509], ["S", "1c", 0.5, 0, 0.1986], ["I", "1b", 0, 0.5, 0.496], ["Cl", "1c", 0.5, 0, 0.8025]], "relaxed_in": "r²SCAN+rVV10", "starting_structure": "a calculated one, made by putting other elements into a structure from the Materials Project or the Crystallography Open Database and relaxing it with the learned potential PET-OMat"}, "ground_state": {"method": "r²SCAN+rVV10", "program": "dft", "energy_above_hull_meV_per_atom": 16, "magnetic_order": "ferromagnetic", "kind_of_order_is_decided_in_this_method": false}, "notes_on_the_results": {"notes": ["HSE06 puts the valence top at Γ, so the holes' masses may differ from these.", "The gap of these bands, 0.81 eV, is well under HSE06's, 1.40, but HSE06 can overstate the gaps of such compounds, so either may be the nearer.", "The remaining notes are on the crystal's structure and ground state.", "The magnetic order is undecided, since the lowest states are too close to rank with confidence."]}, "run_times": {"this_property": ["r²SCAN+rVV10 single point with band energies, 6 runs (6 atoms, 288 k-points, spin-polarised): from 9 s (bands at 278 k-points) to 52 s (bands at 258 k-points) on 16 vCPUs, summing to 3.0 min.", "BoltzTraP2, band interpolation and Boltzmann transport (6 atoms, 5 bands, 822 irreducible k-points): 32 s on 4 vCPUs (Intel Xeon).", "Together these used 50 vCPU-minutes."]}}